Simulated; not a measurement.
{"formula": "Mg3Ag4In2Ga2", "space_group": "P-3m1", "property": "plasma frequency and Fermi velocity", "method": {"name": "r²SCAN", "program": "The DFT code and BoltzTraP2 26.3.1", "known_error": "In our tests on 28 metals, its plasma frequencies missed the measured ones by 13% in the median and were mostly too high, most of all in the magnets Fe and FeSn, at 1.7 and 2.6 times the measured."}, "notes": ["BoltzTraP2 interpolated the bands from 846 irreducible k-points. The sums over the Fermi surface are at 300 K, without spin–orbit coupling. The plasma frequency is Drude's, unscreened. All electrons are taken to have one mean free path λ, which isn't calculated. Correlations that make electrons heavier are left out."], "values": {"plasma_frequency_eV": 6.64, "rms_fermi_velocity_1e5_m_per_s": 10.2, "resistivity_times_mean_free_path_1e-16_ohm_m2": 11.7, "lowest_plasma_frequency_eV": 6.54, "highest_plasma_frequency_eV": 6.69, "resistivity_times_mean_free_path_along_best_axis_1e-16_ohm_m2": 11.6, "resistivity_times_mean_free_path_along_worst_axis_1e-16_ohm_m2": 11.9}, "structure": {"cell": {"a": 4.551, "c": 12.336}, "sites": [["Mg", "1a", 0, 0, 0], ["Mg", "2c", 0, 0, 0.2522], ["Ag", "2d", "1/3", "2/3", 0.1071], ["Ag", "2d", "1/3", "2/3", 0.655], ["In", "2d", "1/3", "2/3", 0.422], ["Ga", "2d", "1/3", "2/3", 0.8695]], "relaxed_in": "r²SCAN", "starting_structure": "a calculated one from the Alexandria database"}, "ground_state": {"method": "r²SCAN", "program": "dft", "energy_above_hull_meV_per_atom": 62, "magnetic_order": "none"}, "notes_on_the_results": {"notes": ["The plasma frequency is 6.69 eV in the ab plane and 6.54 along c, with a root mean square of 6.64. On their own k-mesh, these sums have 0.33 states per eV and atom at the Fermi level.", "The resistivity times λ is 11.6 × 10⁻¹⁶ Ω m² in the ab plane and 11.9 along c, with a harmonic mean of 11.7."]}, "run_times": {"this_property": ["r²SCAN single point with band energies (11 atoms, 243 k-points, bands at 50 k-points): 21 s on 4 vCPUs (AMD EPYC).", "r²SCAN single point with band energies, 6 runs (11 atoms, 243 k-points): from 12 s (bands at 119 k-points) to 26 s (bands at 846 k-points) on 16 vCPUs (AMD EPYC), summing to 1.8 min.", "BoltzTraP2, band interpolation and Boltzmann transport, 4 runs (11 atoms, 9 bands): from 18 s (119 irreducible k-points) to 21 s (846 irreducible k-points) on 4 vCPUs (AMD EPYC), summing to 77 s.", "Together these used 35 vCPU-minutes."]}}